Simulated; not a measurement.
{"formula": "CoSi3P3", "space_group": "P2_1", "property": "surface energy and band edges", "of": {"face": "(1 0 0)", "terminations": ["Si, with 2 P at 0.27 Å, Si at 0.56 Å and Si at 0.65 Å beneath it as cut", "P, with 2 Si at 0.12 Å beneath it as cut"]}, "method": {"name": "r²SCAN on a slab, with HSE06 for the band edges that are marked so", "program": "dft", "known_error": "In our tests on ten faces, ionisation energies were on average 0.4 eV off in HSE06 and 0.8 in r²SCAN, and up to 1.1 and 1.7 too low (MgO), and seven faces' affinities 0.3 and 0.4 eV off on average, and up to 0.9 and 1.2; the surface energy is untested."}, "notes": ["The slab has no spin, so any moment that Co would take up at the face is left out.", "The band edges given are the crystal's own.", "Broken Si–P bonds may be left dangling, and a face that rebonds can have a far lower energy and other band edges.", "The surface stress is rough: in our test on one face of a metal, it went from 0.8 to 1.9 N/m with the mesh and the thickness.", "The slab's two sides differ, so its energy and stress are their means, and any pair of numbers is in the order of the terminations.", "The slab is bare and stoichiometric. A learned potential (PET-OMat) chose its cut and starting positions, from which r²SCAN relaxed it, with its middle held. A reconstruction may have been missed.", "The remaining notes are on the crystal's structure and ground state.", "The gap in r²SCAN is typically 20 to 30% too narrow, by our tests."], "caution": "Some of these results are doubtful; see the notes after them.", "values": {"mean_surface_energy_J_per_m2": 1.4, "ionisation_energy_eV": [5.55, 5.67], "electron_affinity_eV": [4.07, 4.19], "ionisation_energy_hse06_eV": [5.79, 5.83], "electron_affinity_hse06_eV": [3.9, 3.94], "work_function_eV": [5.06, 5.19], "mean_tensile_surface_stress_averaged_over_directions_N_per_m": 0.2, "outer_atoms_move_out_from_slab_middle_A": [{"Si": 0.06}, {"P": 0.09}]}, "structure": {"cell": {"a": 5.903, "b": 5.712, "c": 12.747, "beta": 90.1}, "sites": [["Co", "2a", 0.0078, 0, 0.3784], ["Co", "2a", 0.4811, 0.0689, 0.8852], ["Si", "2a", 0.0634, 0.5364, 0.9276], ["Si", "2a", 0.0792, 0.369, 0.4542], ["Si", "2a", 0.1734, 0.5051, 0.1805], ["Si", "2a", 0.3613, 0.9503, 0.4272], ["Si", "2a", 0.3723, 0.9707, 0.7227], ["Si", "2a", 0.473, 0.9375, 0.1717], ["P", "2a", 0.0252, 0.1264, 0.6739], ["P", "2a", 0.124, 0.1423, 0.9264], ["P", "2a", 0.1315, 0.1107, 0.2196], ["P", "2a", 0.3463, 0.5778, 0.6797], ["P", "2a", 0.4134, 0.6973, 0.9506], ["P", "2a", 0.4391, 0.5527, 0.4277]], "relaxed_in": "r²SCAN", "starting_structure": "a calculated one from the Materials Project", "slab": {"atoms": 84, "thickness_A": 17.7, "surface_cell": {"a": 5.71, "b": 12.75, "gamma": 90.0}}}, "ground_state": {"method": "r²SCAN", "program": "dft", "energy_above_hull_meV_per_atom": 0, "magnetic_order": "none"}, "notes_on_the_results": {"notes": ["The slab has no gap, because its faces have states of their own or charge passes between them. Moments or a larger reconstruction could open a gap and lower the energy.", "The band edges in HSE06 rest on its gap for the crystal, of 1.89 eV. If this gap lies between the filled and the empty d levels of Co, HSE06 may overstate it, since in pyrite it sets such levels over 1 eV farther apart than GW does (Zhang and Jiang, 2021, Front. Chem. 9, 747972).", "HSE06 was run on a mesh that is coarse for a slab with no gap, so its band edges are less sure.", "The cut breaks 5.5 Si–P (2.28 to 2.39 Å), 2.7 Co–P (2.21 to 2.26 Å) and 2.7 Co–Si (2.19 to 2.24 Å) bonds per nm², for the two new faces together.", "Another cut of this face gives 1.48 J/m², as the mean of its two sides."]}, "run_times": {"this_property": ["The learned potential PET-OMat, first guess at the structure, which DFT may not use (28 atoms): 12 s on 4 vCPUs (AMD EPYC).", "The learned potential PET-OMat, screening and relaxations of candidate slabs, 3 runs (at most 128 atoms): from 74 s (1 face) to 9.2 min (13 faces) on 16 vCPUs, summing to 15 min.", "r²SCAN relaxation in a fixed cell (84 atoms, 3 k-points, cell with vacuum, 7 steps): 93 s on 4 vCPUs (Intel Xeon 6975P-C).", "r²SCAN relaxation in a fixed cell, 11 runs (cell with vacuum): from 18 s (28 atoms, 9 k-points, 6 steps) to 11 min (168 atoms, 14 k-points, 7 steps) on 16 vCPUs, summing to 32 min.", "r²SCAN single point, 19 runs: from 17 s (28 atoms, 25 k-points, cell with vacuum) to 13 min (168 atoms, 30 k-points, cell with vacuum) on 16 vCPUs (AMD EPYC), summing to 54 min.", "r²SCAN single point, 7 runs (28 atoms): from 28 s (9 k-points, cell with vacuum) to 41 s (75 k-points) on 4 vCPUs (AMD EPYC), summing to 3.8 min.", "r²SCAN single point with band energies, 4 runs: from 11 s (28 atoms, 50 k-points, bands at 1 k-point) to 5.1 min (140 atoms, 10 k-points, bands at 18 k-points, cell with vacuum) on 16 vCPUs (AMD EPYC), summing to 7.6 min.", "r²SCAN single point with band energies (28 atoms, 18 k-points, bands at 1 k-point): 23 s on 4 vCPUs (AMD EPYC).", "HSE06 single point with band energies (28 atoms, 50 k-points, bands at 9 k-points): 69 s on 32 vCPUs (AMD EPYC).", "HSE06 single point, 2 runs (cell with vacuum): 22 min (84 atoms, 3 k-points) and 3.3 h (112 atoms, 4 k-points) on 32 vCPUs.", "HSE06 single point, 3 runs (cell with vacuum): from 4.9 min (28 atoms, 9 k-points) to 47 min (56 atoms, 8 k-points) on 16 vCPUs (AMD EPYC), summing to 57 min.", "HSE06 single point, with its SCF unconverged (112 atoms, 4 k-points, cell with vacuum): 17 min on 32 vCPUs (Intel Xeon).", "Together these used 171 vCPU-hours.", "These runs were for 5 cuts of its faces together."]}}